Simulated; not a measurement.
{"formula": "HfFeCoSi2", "space_group": "I-4m2", "property": "optical response and colour of a metal", "method": {"name": "r²SCAN", "program": "dft", "known_error": "In our tests on 21 metals, its reflectance near 633 nm missed the measured one by 4 percentage points in the median, but by 19 to 28 in copper, TiN and AuAl₂, and in an earlier test by 38 in VN."}, "notes": ["The spectrum is that of independent particles, without local fields or spin–orbit coupling. The free electrons' damping isn't calculated, but taken as 0.1 eV. The transitions between bands are smeared by 0.1 eV, and their lifetimes, which would smooth peaks and dips, are left out.", "A reflectance is a flat surface's at normal incidence, and the colour is that of its mirror reflection in daylight. They and ε are means over polarisations. The film is free-standing and has that mean ε, and the sunlight is AM1.5G. The sphere is far smaller than the wavelength, and a value for a range is a mean over photon energy.", "The lowest plasmon is taken as the first energy at which ε₁ rises through zero with an ε₂ under 2, or under 5 if that zero is sharp. The strongest peak of energy loss can lie far higher. Over 8 eV ε₁ often grazes zero, so the plasmon can be many eV wide, and another zero could have counted. Its energy hasn't been tested against measurement.", "The remaining notes are on the crystal's structure and ground state.", "r²SCAN puts the magnetic metals Cr, Fe and Co too low in energy beside many of their compounds, so one that has been made can seem unstable, most of all where that element is among its competing phases."], "structure": {"cell": {"a": 3.766, "c": 9.316}, "sites": [["Hf", "2a", 0, 0, 0], ["Fe", "2c", 0, 0.5, 0.25], ["Co", "2d", 0, 0.5, 0.75], ["Si", "4e", 0, 0, 0.374]], "relaxed_in": "r²SCAN", "starting_structure": "a calculated one from the Alexandria database"}, "values": {"unscreened_plasma_energy_of_free_electrons_eV": 4.18, "least_unscreened_plasma_energy_over_polarisations_eV": 3.66, "polarisation_of_plasmon_and_onset": "along c", "lowest_plasmon_eV": 20.02, "interband_onset_eV": null, "reflectance_percent": {"450 nm": 42, "550 nm": 43, "633 nm": 47, "650 nm": 46}, "permittivity_at_633_nm": {"ε1": 1.7, "ε2": 16}, "interband_ε2": {"0.5 eV": 47, "0.75 eV": 35, "1 eV": 24, "1.25 eV": 25, "1.5 eV": 17, "2 eV": 15, "3 eV": 12, "5 eV": 8.4}, "colour_CIELAB": {"L*": 72, "a*": 4, "b*": 3, "C*": 4}, "sunlight_absorbed_by_an_opaque_piece_percent": 47, "daylight_through_a_10_nm_film_percent": 34, "width_of_hyperbolic_range_eV": 0.0, "absorption_of_a_small_sphere_in_water_um2_per_um3": {"400 to 700 nm": 15, "700 to 1350 nm": 7.0}, "mean_interband_ε2_from_800_to_2500_nm": 28}, "ground_state": {"method": "r²SCAN", "program": "dft", "energy_above_hull_meV_per_atom": 35, "magnetic_order": "none"}, "notes_on_the_results": {"notes": ["The free electrons' plasma energy is 4.18 eV (3.7 across c and 5.1 along c). The plasmon is given for light polarised along c, where the crystal conducts best. That polarisation's ε₁ first rises through zero at 1.72 eV, but with an ε₂ of 7.8 that is too damped to count as a plasmon. The lowest zero that is sharp, or has little loss, is the plasmon at 20.02 eV.", "Up to 8 eV, the mean ε₂ of the transitions between bands has a local peak of 11 at 6.1 eV. For light polarised along c, the ε₂ of the transitions between bands is already over 1 at 0.3 eV, the lowest energy that is looked at, so no onset is given. A clear window, in which it stays under 1 just above the plasmon, is looked for only where the plasmon lies under 5 eV.", "At 633 nm, by axis, ε is 0.06 + 19i across c and 5.0 + 9.1i along c. Depending on the polarisation, it reflects 53% across c and 34% along c, a contrast of 18 points by the unrounded values.", "The absorption of a small sphere of it in water has no strong, clear peak between 0.5 and 5 eV, but rises to 48 μm² per μm³ by 5 eV. The sphere's plasmon needs ε₁ near −3.5 and a small ε₂.", "From 0.79 eV to 1.38 eV, ε₁ is negative for one polarisation and positive for another, and that is the widest of several such stretches. But to count as hyperbolic it has to be larger in size than ε₂ in both, and no such range is 0.05 eV wide. Within that stretch it comes nearest at 1.04 eV, where ε is 10 + 28i across c and −24 + 22i along c."]}, "run_times": {"this_property": ["r²SCAN single point with independent-particle optics (5 atoms, 864 k-points, 71 bands, k·p interpolation between the k-points): 51 s on 4 vCPUs (AMD EPYC)."]}}